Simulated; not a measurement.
{"material": "amorphous SiO₂/largely crystalline HfO₂ with an oxide layer of 75% Al and 25% Y", "family": "dipole layers between amorphous silica and largely crystalline hafnia", "design": {"dopant": "Al", "codopant": "Y", "share": 25}, "added_cations_1e14_per_cm2": {"Al": 5.44, "Y": 1.81}, "method": "Learned potentials made this structure. NEP89 quenched the two films, and PET-MAD relaxed them, and then, with every mass set to 25 u, melted the middle of the stack at 5000 K, held it at 3200 K for 4.5 ps, cooled it to 1400 K in 9 ps and then to 100 K, and relaxed it. r²SCAN at 500 eV (PAW, Γ point, dipole correction) then relaxed it for up to 12 steps, towards 0.12 eV/Å. Atoms tagged 0 stayed where the potentials put them, and those tagged 2 moved as one body. The undoped stacks' and crystalline oxides' values were calculated beforehand in the DFT code, with the same PAW files. A threshold shift is the vacuum step of a blank, which is the same stack with a layer of HfO₂, less this stack's.", "check_against_measurements": "This method missed its check: for six elements, differences between mean shifts were 0.32 V off, where 0.25 was allowed and predicting no change gives 0.44. That supports a large change's direction, and not its size. The other quantities are unchecked. Measured with Al alone, in other stacks: +40 mV for each 10¹⁴/cm² (Suarez-Segovia et al., IEEE Electron Device Letters), and +0.12 V for 0.56 nm of its oxide (Zheng et al., IEEE Transactions on Electron Devices, 2022). Measured with Y alone, in other stacks: −0.14 V for 0.1 nm of its oxide, and −0.22 V for 0.7 nm (Zheng et al., IEEE Transactions on Electron Devices, 2022).", "limits": "There is no silicon channel, gate metal or fixed charge, and the layer was put at the interface by hand. The potentials have no explicit long-range electrostatics. PET-MAD's energies favour large dipoles more than r²SCAN's do, so it probably exaggerates differences between layers. The slab's free faces can set its gap. The melt's height is fixed by an assumed volume for each oxide, which the added thickness mostly repeats.", "note": "This is one small glass. Its step scatters from glass to glass by 0.6 to 1.2 V, depending on the layer, so only the mean of many is a prediction. A state's shares are as the DFT code divides it among the atoms, and another division would give other shares.", "zero_of_the_shifts": "The blank only adds HfO₂ to HfO₂, which should shift nothing, yet its vacuum step lies 0.26 ± 0.05 V from that of the stack with no layer, for an unknown cause. So the zero of these shifts is unsure by about that much, and those from the blank were mostly more negative than the measured ones. This layer's mean shift is negative from the blank and positive from the stack with no layer, so the calculation doesn't show which way it moves a threshold.", "threshold_shift_of_all_cells_V": {"mean": -0.074, "standard_error": 0.081, "cells": 128, "mean_from_the_stack_with_no_layer": 0.19}, "r2SCAN": {"vacuum_step_hafnia_less_silica_eV": -1.502, "slab_gap_eV": 4.21, "highest_filled_state_shares": {"O": 0.93, "Si": 0.01, "Hf": 0.01, "Al": 0.03, "Y": 0.03}, "lowest_empty_state_shares": {"O": 0.4, "Si": 0.0, "Hf": 0.6, "Al": 0.0, "Y": 0.0}, "threshold_shift_V": 0.207, "largest_force_left_eV_per_angstrom": 0.112, "dopants": {"Al": {"effective_coordination_number": 4.12, "oxygen_bond_angstrom": 1.795, "share_of_its_oxygens_on_Si": 0.1, "share_of_its_oxygens_on_Hf": 0.8}, "Y": {"effective_coordination_number": 4.13, "oxygen_bond_angstrom": 2.194, "share_of_its_oxygens_on_Si": 0.44, "share_of_its_oxygens_on_Hf": 0.56}}, "Si_O_Si_bridges": 45, "oxygens_on_one_Si": 6, "O_O_bonds": 0}, "structure_from_the_learned_potentials": {"cell_angstrom": [10.5, 10.5, 29.0], "elements": "O O Si O O O O Si O O O Si O O O Si O Si Si O O O O O O O Si O Si Si O O O Si O O Si O Si O Si O O O O Si O O Si O Si O O O O Si O O Si O O Si Si O O Si Si O Si Si O O O O Hf O O O O O O O O O Hf Hf O Hf Hf O O Hf O Hf O O O Hf O Hf Hf O O O O O O Hf Hf O O O Hf Hf O O Hf O Hf O O Hf O O O Hf O O O O Hf Hf O Hf O O O Hf O O O O Hf Hf O Al Al O Al O O O Y O Y Al O O O O O Al O Al", "tags": "10001001100001100100101100100110101011111001100111110011100001001111001122121112221222121112211211212121222122111212121122221221111222112111212111111111111111111111", "positions_angstrom": [[6.398, 9.056, 10.108], [10.329, 9.98, 5.678], [3.38, 1.358, 6.382], [6.757, 5.049, 8.575], [0.799, 9.323, 10.108], [6.169, 8.656, 5.878], [4.841, 9.188, 8.06], [3.691, 8.84, 12.286], [5.723, 5.419, 12.986], [3.032, 5.545, 5.453], [8.821, 7.913, 5.754], [7.364, 7.682, 6.422], [7.902, 3.769, 6.606], [8.356, 7.497, 10.614], [3.145, 1.887, 10.554], [0.332, 0.782, 6.497], [10.494, 8.426, 7.787], [4.213, 2.064, 9.362], [10.331, 9.633, 8.876], [9.469, 2.91, 8.602], [9.225, 4.166, 10.978], [4.723, 3.605, 9.202], [5.144, 5.92, 10.43], [5.353, 0.914, 9.579], [10.488, 4.592, 6.898], [1.016, 7.548, 5.488], [10.258, 3.516, 9.931], [3.54, 8.05, 6.116], [9.413, 3.357, 7.042], [4.605, 6.06, 11.963], [0.023, 4.055, 13.343], [0.295, 0.471, 8.1], [0.64, 2.462, 10.796], [10.304, 8.426, 6.156], [3.166, 5.438, 12.177], [1.853, 0.997, 6.061], [0.886, 9.353, 11.724], [4.715, 7.613, 12.353], [3.726, 2.674, 14.106], [7.844, 3.86, 13.219], [1.906, 1.825, 11.58], [9.912, 2.078, 6.174], [6.963, 6.157, 6.118], [6.396, 3.74, 11.099], [0.812, 4.64, 9.367], [3.625, 4.202, 6.219], [1.872, 6.428, 7.619], [2.116, 8.385, 12.209], [7.751, 8.48, 9.48], [4.01, 9.599, 10.86], [5.827, 4.587, 9.827], [1.376, 0.37, 12.086], [3.558, 1.579, 7.988], [3.666, 2.724, 5.53], [2.505, 2.552, 12.941], [5.081, 9.805, 9.6], [3.777, 9.354, 13.867], [4.324, 0.111, 5.914], [2.386, 6.914, 6.135], [5.187, 4.408, 6.587], [7.48, 7.823, 8.021], [8.775, 7.657, 12.195], [4.714, 9.126, 6.459], [2.556, 3.998, 7.443], [10.006, 8.74, 12.294], [9.215, 4.536, 12.584], [6.306, 3.918, 12.727], [3.149, 3.864, 15.029], [6.7, 4.818, 6.964], [1.29, 4.928, 7.855], [9.248, 6.178, 12.659], [8.784, 9.728, 9.312], [6.43, 5.739, 23.482], [1.18, 8.493, 21.722], [3.002, 3.615, 18.19], [1.172, 5.765, 21.53], [1.013, 9.741, 14.744], [6.386, 1.956, 19.72], [7.853, 2.257, 17.718], [4.684, 8.495, 21.71], [4.683, 0.52, 21.525], [6.43, 0.489, 23.478], [9.996, 7.464, 16.372], [2.928, 5.74, 23.476], [9.933, 9.613, 22.019], [8.178, 1.776, 23.115], [2.898, 4.652, 19.913], [8.179, 7.025, 23.112], [4.635, 0.869, 19.336], [2.922, 7.258, 19.819], [1.399, 7.769, 17.91], [4.68, 1.778, 23.109], [4.679, 3.243, 21.72], [4.963, 10.3, 15.633], [2.874, 1.983, 19.57], [9.93, 8.178, 23.547], [1.96, 6.912, 15.12], [8.136, 0.805, 19.446], [6.428, 8.18, 23.534], [4.653, 6.24, 19.482], [4.68, 7.03, 23.104], [8.27, 10.147, 17.646], [6.428, 2.93, 23.543], [6.516, 9.858, 19.808], [1.176, 3.24, 21.719], [9.927, 5.736, 23.482], [8.186, 8.49, 21.722], [1.098, 0.927, 19.358], [9.925, 4.36, 22.012], [9.927, 2.928, 23.54], [8.086, 7.444, 17.822], [9.972, 4.681, 19.663], [8.235, 6.053, 19.455], [2.926, 4.361, 22.012], [9.858, 9.934, 19.866], [2.933, 8.179, 23.533], [9.965, 8.709, 18.024], [9.933, 0.487, 23.491], [9.782, 3.339, 17.66], [6.462, 7.179, 19.655], [2.927, 2.929, 23.539], [2.933, 9.612, 22.008], [8.185, 0.514, 21.534], [4.681, 5.765, 21.527], [9.966, 7.242, 19.495], [1.178, 1.776, 23.111], [2.934, 0.488, 23.476], [0.741, 10.359, 17.71], [4.586, 7.784, 18.088], [9.836, 1.977, 19.343], [6.312, 3.516, 18.331], [6.43, 4.361, 22.014], [8.176, 3.236, 21.719], [1.177, 7.027, 23.111], [1.855, 5.317, 17.704], [4.65, 2.39, 17.866], [8.177, 5.764, 21.53], [1.271, 6.18, 19.477], [4.749, 4.875, 17.995], [6.678, 0.794, 15.469], [1.175, 0.518, 21.53], [9.676, 1.83, 16.122], [6.436, 9.612, 22.008], [6.406, 8.625, 18.104], [6.096, 8.563, 15.764], [6.902, 7.535, 14.6], [8.72, 6.142, 16.496], [2.96, 9.938, 19.505], [2.989, 8.619, 18.216], [7.54, 6.144, 15.288], [3.656, 1.327, 15.024], [1.257, 2.582, 17.681], [1.847, 5.066, 13.76], [5.234, 10.345, 17.663], [1.25, 0.945, 15.804], [0.986, 6.451, 16.545], [3.136, 9.342, 16.461], [8.017, 4.818, 17.781], [10.189, 5.006, 16.467], [5.214, 2.89, 13.409], [7.579, 8.149, 13.153], [2.345, 8.681, 14.964], [6.517, 4.654, 19.938], [8.102, 1.035, 16.4]]}, "structure_after_r2SCAN": {"cell_angstrom": [10.5, 10.5, 29.0], "elements": "O O Si O O O O Si O O O Si O O O Si O Si Si O O O O O O O Si O Si Si O O O Si O O Si O Si O Si O O O O Si O O Si O Si O O O O Si O O Si O O Si Si O O Si Si O Si Si O O O O Hf O O O O O O O O O Hf Hf O Hf Hf O O Hf O Hf O O O Hf O Hf Hf O O O O O O Hf Hf O O O Hf Hf O O Hf O Hf O O Hf O O O Hf O O O O Hf Hf O Hf O O O Hf O O O O Hf Hf O Al Al O Al O O O Y O Y Al O O O O O Al O Al", "tags": "10001001100001100100101100100110101011111001100111110011100001001111001122121112221222121112211211212121222122111212121122221221111222112111212111111111111111111111", "positions_angstrom": [[6.436, 9.062, 10.1], [10.329, 9.98, 5.678], [3.38, 1.358, 6.382], [6.757, 5.049, 8.575], [0.805, 9.37, 10.104], [6.169, 8.656, 5.878], [4.841, 9.188, 8.06], [3.698, 8.912, 12.075], [5.791, 5.597, 12.906], [3.032, 5.545, 5.453], [8.821, 7.913, 5.754], [7.364, 7.682, 6.422], [7.902, 3.769, 6.606], [8.472, 7.447, 10.49], [3.221, 1.898, 10.568], [0.332, 0.782, 6.497], [10.494, 8.426, 7.787], [4.252, 2.06, 9.342], [10.331, 9.633, 8.876], [9.469, 2.91, 8.602], [9.178, 4.181, 10.908], [4.723, 3.605, 9.202], [5.106, 5.972, 10.346], [5.434, 0.946, 9.524], [10.488, 4.592, 6.898], [1.016, 7.548, 5.488], [10.25, 3.548, 9.896], [3.54, 8.05, 6.116], [9.413, 3.357, 7.042], [4.6, 6.121, 11.88], [0.043, 3.96, 13.168], [0.295, 0.471, 8.1], [0.672, 2.504, 10.717], [10.304, 8.426, 6.156], [3.218, 5.412, 12.143], [1.853, 0.997, 6.061], [0.891, 9.421, 11.723], [4.695, 7.674, 12.267], [3.728, 2.822, 14.014], [7.864, 3.938, 13.194], [1.927, 1.899, 11.515], [9.912, 2.078, 6.174], [6.963, 6.157, 6.118], [6.398, 3.84, 11.086], [0.8, 4.685, 9.365], [3.625, 4.202, 6.219], [1.872, 6.428, 7.619], [2.142, 8.429, 12.095], [7.786, 8.482, 9.457], [3.993, 9.626, 10.663], [5.802, 4.624, 9.796], [1.396, 0.455, 12.023], [3.558, 1.579, 7.988], [3.666, 2.724, 5.53], [2.477, 2.683, 12.883], [5.157, 9.836, 9.53], [3.83, 9.585, 13.548], [4.324, 0.111, 5.914], [2.386, 6.914, 6.135], [5.187, 4.408, 6.587], [7.48, 7.823, 8.021], [8.846, 7.646, 12.074], [4.714, 9.126, 6.459], [2.556, 3.998, 7.443], [10.015, 8.771, 12.241], [9.235, 4.547, 12.502], [6.34, 4.063, 12.696], [3.129, 3.961, 15.009], [6.7, 4.818, 6.964], [1.29, 4.928, 7.855], [9.376, 6.189, 12.593], [8.782, 9.755, 9.294], [6.539, 5.952, 22.896], [1.289, 8.706, 21.135], [3.093, 3.82, 17.473], [1.281, 5.979, 20.944], [1.045, 9.797, 14.344], [6.478, 2.163, 19.144], [7.901, 2.426, 17.097], [4.793, 8.708, 21.123], [4.791, 0.733, 20.938], [6.539, 0.702, 22.891], [10.041, 7.658, 15.816], [3.036, 5.954, 22.889], [10.042, 9.826, 21.432], [8.287, 1.989, 22.528], [3.03, 4.839, 19.29], [8.288, 7.238, 22.525], [4.702, 1.102, 18.774], [2.995, 7.452, 19.253], [1.441, 7.975, 17.392], [4.789, 1.991, 22.522], [4.788, 3.457, 21.133], [5.036, 10.408, 15.195], [2.945, 2.196, 18.901], [10.039, 8.391, 22.96], [2.068, 7.056, 14.699], [8.202, 1.004, 18.862], [6.537, 8.394, 22.947], [4.728, 6.386, 18.9], [4.789, 7.243, 22.517], [8.359, 10.332, 17.067], [6.537, 3.143, 22.956], [6.671, 10.042, 19.263], [1.285, 3.454, 21.132], [10.036, 5.949, 22.896], [8.295, 8.703, 21.135], [1.172, 1.155, 18.771], [10.034, 4.573, 21.425], [10.035, 3.141, 22.953], [8.177, 7.622, 17.289], [10.098, 4.905, 19.153], [8.337, 6.246, 18.903], [3.035, 4.574, 21.425], [9.948, 10.151, 19.288], [3.042, 8.393, 22.946], [10.032, 8.917, 17.487], [10.042, 0.701, 22.904], [9.842, 3.484, 17.027], [6.551, 7.345, 19.118], [3.036, 3.142, 22.952], [3.042, 9.826, 21.421], [8.294, 0.727, 20.947], [4.79, 5.978, 20.94], [10.042, 7.455, 18.962], [1.287, 1.99, 22.524], [3.043, 0.702, 22.889], [0.809, 10.568, 17.154], [4.672, 7.956, 17.592], [9.894, 2.198, 18.73], [6.405, 3.712, 17.74], [6.539, 4.575, 21.427], [8.285, 3.45, 21.132], [1.286, 7.24, 22.524], [1.902, 5.523, 17.152], [4.769, 2.588, 17.273], [8.286, 5.978, 20.943], [1.333, 6.354, 18.929], [4.865, 5.08, 17.362], [6.734, 0.884, 14.888], [1.284, 0.731, 20.943], [9.712, 1.99, 15.518], [6.545, 9.826, 21.422], [6.488, 8.771, 17.601], [6.074, 8.629, 15.332], [6.725, 7.475, 14.196], [8.805, 6.318, 15.963], [3.05, 10.137, 19.007], [3.066, 8.76, 17.782], [7.472, 6.176, 14.938], [3.648, 1.439, 14.821], [1.302, 2.77, 17.061], [1.759, 5.116, 13.627], [5.343, 10.524, 17.183], [1.248, 1.114, 15.234], [1.022, 6.685, 16.07], [3.222, 9.455, 16.063], [8.192, 4.979, 17.254], [10.3, 5.201, 15.836], [5.204, 3.1, 13.372], [7.558, 8.144, 12.87], [2.413, 8.811, 14.617], [6.594, 4.846, 19.349], [8.149, 1.182, 15.812]]}, "run_times": ["melt and quench of 2 cells with the learned potential PET-MAD, 64 runs (164 atoms): 2,008 to 5,995 s each on 4 vCPUs (AMD EPYC, Intel Xeon).", "r²SCAN relaxation, 128 runs (164 atoms): 88 to 833 s each on 16 vCPUs (AMD EPYC, Intel Xeon).", "HSE06 single point, 4 runs (164 atoms): 411 to 614 s each on 16 vCPUs (AMD EPYC)."]}